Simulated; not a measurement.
{"formula": "BaMnSe3", "space_group": "C2/c", "property": "magnetic ground state among collinear orders", "method": {"name": "r²SCAN+rVV10", "program": "dft", "known_error": "On insulators without a U in our tests, it told rightly whether a magnet has a net moment or is an antiferromagnet in 124 of 135, missed measured ordered moments by 0.4 μB on average, and gave an order to 9 of 22 that really have none. Its competing phases and elements may have used one too. Put on one zero, their energies agreed within 0.13 meV per atom in nine of ten, but about one magnetic run in fifty ended in another state."}, "notes": ["The moments are spins alone, and a site's is that within a sphere whose radius is about 0.4 of its atom's shortest bond."], "caution": "Some of these results are doubtful; see the notes after them.", "values": {"magnetic_order": "antiferromagnetic", "kind_of_order_is_decided_in_this_method": true, "net_moment_μB_per_formula_unit": 0.0, "site_moments_μB": {"Mn": [3.17, -3.17]}, "list_of_orders": [{"order": "the ground state's order (spins opposed in all of the Mn–Mn pairs at 3.07 Å, 2/3 at 6.91 Å and half at 7.25 Å)", "energy_meV_per_magnetic_atom": -25}, {"order": "spins opposed in all of the Mn–Mn pairs at 3.07 Å, 2/3 at 6.91 Å and none at 7.25 Å", "energy_meV_per_magnetic_atom": -17.9}, {"order": "spins opposed in half of the Mn–Mn pairs at 3.07 Å, 2/3 at 6.91 Å and half at 7.25 Å", "energy_meV_per_magnetic_atom": -13.2}, {"order": "spins opposed in half of the Mn–Mn pairs at 3.07 Å, 1/3 at 6.91 Å and half at 7.25 Å", "energy_meV_per_magnetic_atom": -10.3}, {"order": "parallel spins", "energy_meV_per_magnetic_atom": 0}]}, "structure": {"cell": {"a": 6.941, "b": 11.936, "c": 6.115, "beta": 97.02}, "sites": [["Ba", "4e", 0, 0.3297, 0.25], ["Mn", "4a", 0, 0, 0], ["Se", "4e", 0, 0.8345, 0.25], ["Se", "8f", 0.2476, 0.0797, 0.2839]], "relaxed_in": "r²SCAN+rVV10", "starting_structure": "a calculated one from the Alexandria database"}, "ground_state": {"method": "r²SCAN+rVV10", "program": "dft", "energy_above_hull_meV_per_atom": 26}, "notes_on_the_results": {"notes": ["By their coarse meshes of k-points, the list's energies can be several meV off.", "The crystal's relaxation began in space group C2/m with 10 atoms in the primitive cell, and didn't keep that symmetry.", "Spins are opposed in all of the Mn–Mn pairs at 3.06 Å. The spins form alternating (011) layers, 2.7 Å apart.", "This is the lowest state found from ten collinear starts. The list's distances and energies, per Mn, are from rougher runs with fewer k-points, on the structure relaxed from parallel spins. With the two compared states relaxed and with the full k-points, this state lies 27 meV per Mn below parallel spins. The list leaves out further states, from −9.2 up.", "Calculated moments can open a gap as narrow as this crystal's in one that is really a metal, as r²SCAN's do in TaSe₂, though a real gap may also be wider."]}}